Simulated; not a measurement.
{"formula": "Rb2TlAgCl4", "space_group": "Cmcm", "property": "electric field gradients and quadrupole couplings", "method": {"name": "r²SCAN+rVV10", "program": "dft", "known_error": "In our tests on 74 crystals, 83 quadrupole couplings of various elements lay typically 10% from the measured ones, and within 25% four times in five, though small ones can be far off."}, "notes": ["The gradients are for atoms at rest. Vzz is the tensor's principal value of largest size. A coupling is the size of eQVzz/h, for the isotope's tabulated quadrupole moment Q (Stone, IAEA, INDC(NDS)-0833, 2021). A site's number counts its element's sites in the structure's order.", "Spin–orbit coupling is left out, which can move the gradients at and beside Tl. In our tests it moved some heavy elements' by next to nothing, and Bi's in Bi₂Se₃ by over half.", "We haven't compared a gradient at Tl with measurement, so the known error doesn't cover it.", "The remaining notes are on the crystal's structure and ground state.", "r²SCAN+rVV10 puts Cu's and Ag's filled d levels too high, so such a compound's gap is typically 1 to 2 eV too narrow, and can close.", "With spin–orbit coupling a gap in r²SCAN+rVV10 is usually too narrow, so it needn't be nearer the real one than the gap without."], "caution": "Some of these results are doubtful; see the notes after them.", "structure": {"cell": {"a": 4.474, "b": 14.198, "c": 15.932}, "sites": [["Rb", "8f", 0, 0.3623, 0.0566], ["Tl", "4c", 0, 0.114, 0.25], ["Ag", "4c", 0, 0.8458, 0.25], ["Cl", "4a", 0, 0, 0], ["Cl", "4c", 0, 0.4382, 0.25], ["Cl", "8f", 0, 0.2826, 0.6338]], "relaxed_in": "r²SCAN+rVV10", "starting_structure": "a calculated one from the Alexandria database"}, "values": {"sites": {"Rb": {"Vzz_1e21_V_per_m2": 2.56, "asymmetry": 0.37, "isotope": "87Rb", "quadrupole_coupling_size_MHz": 8.28, "highest_NQR_line_MHz": 4.23}, "Tl": {"Vzz_1e21_V_per_m2": -5.47, "asymmetry": 0.05}, "Ag": {"Vzz_1e21_V_per_m2": 2.17, "asymmetry": 0.37}, "Cl1": {"Vzz_1e21_V_per_m2": 1.23, "asymmetry": 0.83, "Vzz_axis": "along c", "isotope": "35Cl", "quadrupole_coupling_size_MHz": 2.43, "highest_NQR_line_MHz": 1.35}, "Cl2": {"Vzz_1e21_V_per_m2": 8.7, "asymmetry": 0.75, "Vzz_axis": "along a", "isotope": "35Cl", "quadrupole_coupling_size_MHz": 17.2, "highest_NQR_line_MHz": 9.37}, "Cl3": {"Vzz_1e21_V_per_m2": 4.26, "asymmetry": 0.06, "Vzz_axis": "towards a neighbouring Ag", "isotope": "35Cl", "quadrupole_coupling_size_MHz": 8.41, "highest_NQR_line_MHz": 4.21}}}, "ground_state": {"method": "r²SCAN+rVV10", "program": "dft", "energy_above_hull_meV_per_atom": 63, "magnetic_order": "none"}, "notes_on_the_results": {"notes": ["By Löwdin's projections, Cl1's p orbital along the axis of Vzz holds 1.93 electrons, and the two across it 1.94 each on average; Cl2's p orbital along the axis of Vzz holds 1.79 electrons, and the two across it 1.91 each on average; Cl3's p orbital along the axis of Vzz holds 1.86 electrons, and the two across it 1.89 each on average. These counts move charge from anions to cations, so they compare only between sites with like neighbours, and to about 0.03 electron. In our tests an imbalance of under 0.2 electron followed the gradient poorly.", "Where the asymmetry is near 1, Vzz's sign and axis say little."]}, "run_times": {"this_property": ["r²SCAN+rVV10 single point with electric field gradients (16 atoms, 80 k-points): 16 s on 16 vCPUs (Intel Xeon).", "r²SCAN+rVV10 single point (16 atoms, 80 k-points): 24 s on 16 vCPUs (Intel Xeon).", "Together these used 11 vCPU-minutes."]}}